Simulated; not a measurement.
{"formula": "La7BBr12", "space_group": "R-3", "property": "refractive index and optical absorption", "method": {"name": "r²SCAN+rVV10 by independent particles, moved to HSE06's gap, without excitons, local fields, phonons or spin–orbit coupling", "program": "dft", "known_error": "We have no test on magnets, and in our tests on 54 other crystals with direct gaps over 1.2 eV, it missed the refractive index measured below the gap by 3% on average."}, "notes": ["In a magnet one shift for all transitions is crude, and those within an ion's own shell, which colour many such crystals, are missing. r²SCAN+rVV10 misplaces the f levels of La, so the transitions from or to them are unreliable.", "The onsets share the error of HSE06's gap. We have no test on such magnets, and in our tests on 44 magnetic insulators of 3d metals HSE06 missed the measured gap by 0.7 eV on average.", "The remaining notes are on the crystal's structure and ground state.", "r²SCAN+rVV10 can choose the wrong magnetic order, or give one to a crystal that really has none."], "caution": "Some of these results are doubtful; see the notes after them.", "structure": {"cell": {"a": 15.137, "c": 10.178}, "sites": [["La", "3a", 0, 0, 0], ["La", "18f", 0.0441, 0.1632, 0.3438], ["B", "3b", 0, 0, 0.5], ["Br", "18f", 0.0221, 0.5876, 0.165], ["Br", "18f", 0.0515, 0.1898, 0.8448]], "relaxed_in": "r²SCAN+rVV10", "starting_structure": "a calculated one from the Alexandria database"}, "values": {"refractive_index_at_long_wavelengths": 3.72, "electronic_permittivity": 13.8, "refractive_index_at_589_nm": 1.96, "refractive_index_at_589_nm_by_polarisation": {"across c": 1.92, "along c": 2.03}, "birefringence_at_long_wavelengths": 1.638, "birefringence_at_589_nm": 0.107, "abbe_number": null, "onset_of_direct_absorption_at_1_per_μm_eV": 0.44, "onset_above_band_gap_eV": 0.07, "onset_of_direct_absorption_at_10_per_μm_eV": 0.48, "direct_absorption_at_589_nm_per_μm": 14, "efficiency_of_an_ideal_solar_cell_0.5_μm_thick_by_direct_absorption_percent": 8.2}, "ground_state": {"method": "r²SCAN+rVV10", "program": "dft", "energy_above_hull_meV_per_atom": 33, "magnetic_order": "antiferromagnetic"}, "notes_on_the_results": {"notes": ["Every transition is moved up by 0.16 eV, which makes the least direct gap 0.44 eV, as in HSE06. The band gap in HSE06 is 0.37 eV, and without phonons nothing is absorbed between the two.", "The transition across r²SCAN+rVV10's least direct gap is weak: its Kane energy 2|p|²/m is 0.26 eV, as a mean over polarisations (0.00 across c and 0.78 along c). The first transition at that point whose mean Kane energy is 1 eV or more lies 2.52 eV higher. But absorption is strong just above that gap, so the transition across the least direct gap doesn't describe the edge.", "The polarisations' onsets lie close together: their spread, from where one reaches 1 per μm to where all do, is 0.05 eV.", "Up to 7 eV, the mean ε₂, smoothed by 0.1 eV, has peaks of 15 at 0.6 eV, 3.1 at 3.0 eV and 5.0 at 5.3 eV.", "Light of 589 nm lies above the direct gap, so the index there is the real part of a complex one, which we haven't tested and which can change fast with the wavelength. The mean index rises by 0.1100 from 656 to 486 nm, for an Abbe number of 8.7, which doesn't count, since the crystal absorbs at or near those wavelengths.", "Sunlight (AM1.5G) offers 67.3 mA/cm² above the band gap of 0.37 eV, of which a film 500 nm thick on a mirror, with no reflection at its front, absorbs 66.8 by direct transitions. With only the radiative loss of a perfect absorber with that gap, a film's efficiency would be 8.2%.", "Where absorption is strong near so narrow a direct gap, a small error in that gap changes the index greatly, even at long wavelengths. So the index, the permittivity and any birefringence may be far off.", "The remaining notes are on the crystal's structure and ground state.", "In r²SCAN+rVV10, a gap as narrow as this crystal's is often half the real one, or less."]}, "run_times": {"this_property": ["HSE06 single point with band energies, 3 runs (40 atoms, 4 k-points, spin-polarised): from 2.5 min (bands at 4 k-points) to 3.8 min (bands at 7 k-points) on 32 vCPUs (Intel Xeon), summing to 9.2 min.", "r²SCAN+rVV10 single point with independent-particle optics (40 atoms, 32 k-points, 562 bands, k·p interpolation between the k-points, spin-polarised): 2.7 min on 16 vCPUs (AMD EPYC).", "r²SCAN+rVV10 single point with independent-particle optics (40 atoms, 32 k-points, 1 k-point for the optics, 221 empty bands, spin-polarised): 8.8 min on 16 vCPUs (AMD EPYC).", "Together these used 8.0 vCPU-hours."]}}